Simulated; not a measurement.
{"formula": "Ag3FeF8", "space_group": "P1", "property": "surface energy and band edges", "of": {"face": "(1 1 0)", "terminations": ["Ag, with F at 1.06 Å beneath it as cut", "2 F, with F at 0.23 Å and F at 0.38 Å beneath it as cut"]}, "method": {"name": "r²SCAN on a slab, with HSE06 for the band edges that are marked so", "program": "dft", "known_error": "Magnets with a gap are untested, and on ten faces of other crystals ionisation energies were on average 0.8 eV too low in r²SCAN and 0.4 eV off in HSE06, and up to 1.7 and 1.1 too low."}, "notes": ["The slab was started in the crystal's magnetic order, and no other was tried at the face.", "The band edges given are the crystal's own.", "The surface stress is rough: in our test on one face of a metal, it went from 0.8 to 1.9 N/m with the mesh and the thickness.", "The moments are sizes, for each element's outermost atoms, however deep those lie. Each is within a sphere whose radius is about 0.4 of its atom's shortest bond, so a change in that bond at the face changes the value by that alone.", "The cut breaks 7.4 Ag–F (2.33 to 2.51 Å) bonds per nm², for the two new faces together.", "The slab's two sides differ, so its energy and stress are their means, and any pair of numbers is in the order of the terminations.", "The slab's atoms weren't shaken in DFT, so any distortion that orders the orbitals at the face may have been missed. In our tests with a U on six faces whose ions have a choice of orbitals, shaking lowered two surface energies, by 12 and 23%.", "The slab is bare and stoichiometric. A learned potential (PET-OMat) chose its cut and starting positions, from which r²SCAN relaxed it, with its middle held. A reconstruction may have been missed.", "The remaining notes are on the crystal's structure and ground state.", "r²SCAN can choose the wrong magnetic order, or give one to a crystal that really has none."], "caution": "Some of these results are doubtful; see the notes after them.", "values": {"mean_surface_energy_J_per_m2": 0.15, "ionisation_energy_eV": [6.98, 8.31], "electron_affinity_eV": [6.85, 8.18], "ionisation_energy_hse06_eV": [7.78, 9.76], "electron_affinity_hse06_eV": [6.86, 8.84], "work_function_eV": [6.92, 8.25], "mean_tensile_surface_stress_averaged_over_directions_N_per_m": -0.3, "outer_atoms_move_out_from_slab_middle_A": [{"Ag": -1.4}, {"F": -0.17}], "moment_within_spheres_of_topmost_atoms_μB": [{"Fe": 3.95, "Ag": 0.04}, {"Fe": 3.83, "Ag": 0.49}], "their_moment_within_spheres_in_the_crystal_μB": [{"Fe": 3.93, "Ag": 0.05}, {"Fe": 3.93, "Ag": 0.48}]}, "structure": {"cell": {"a": 5.508, "b": 6.034, "c": 6.609, "alpha": 88.93, "beta": 88.43, "gamma": 63.89}, "sites": [["Ag", "1a", 0, 0, 0], ["Ag", "1a", 0.0024, 0.5044, 0.7447], ["Ag", "1a", 0.4949, 0.5018, 0.2491], ["Fe", "1a", 0.9905, 0.0214, 0.4943], ["F", "1a", 0.1888, 0.6559, 0.4877], ["F", "1a", 0.2032, 0.6115, 0.0091], ["F", "1a", 0.2167, 0.0052, 0.2579], ["F", "1a", 0.2172, 0.0712, 0.6793], ["F", "1a", 0.7239, 0.0381, 0.3154], ["F", "1a", 0.7914, 0.3911, 0.0032], ["F", "1a", 0.7939, 0.3891, 0.4861], ["F", "1a", 0.806, 0.9674, 0.7352]], "relaxed_in": "r²SCAN", "starting_structure": "a calculated one from the Alexandria database", "slab": {"atoms": 72, "thickness_A": 29.2, "surface_cell": {"a": 6.12, "b": 6.61, "gamma": 89.6}}}, "ground_state": {"method": "r²SCAN", "program": "dft", "energy_above_hull_meV_per_atom": 71, "magnetic_order": "antiferromagnetic", "kind_of_order_is_decided_in_this_method": false}, "notes_on_the_results": {"notes": ["Relaxing moves Ag atoms by up to 2.0 Å, so the values are of a face that has rearranged, and may no longer end as it was cut.", "The face is weakly bound and r²SCAN lacks long-range dispersion forces, so its surface energy may be too low.", "The slab has no gap. That may be because its faces have states of their own or charge passes between them, but also because its d or f electrons have filled other orbitals than in the crystal, so all its values are doubtful.", "HSE06 was run on a mesh that is coarse for a slab with no gap, so its band edges are less sure.", "HSE06 changes the step in potential across the face by 0.9 eV, far more than usual, so its band edges are less sure.", "In r²SCAN+U (U = 2.5 eV on Fe) the crystal has a gap of 0.12 eV. Here it's relaxed and cut without the U, which our slabs keep only for closed shells, or for magnets with a clear gap. The slab's d or f electrons may still have settled in other orbitals than the crystal's, which isn't checked directly.", "Another cut of this face, which the learned potential puts about as low or lower, wasn't calculated to the end or failed a check.", "The remaining notes are on the crystal's structure and ground state.", "The crystal's relaxation began in space group C222 with 12 atoms in the primitive cell, and didn't keep that symmetry.", "The magnetic order is undecided, since the lowest states are too close to rank with confidence.", "Without a U, the gap in r²SCAN of a compound with moments on an open d shell can be several times too narrow."]}, "run_times": {"this_property": ["The learned potential PET-OMat, first guess at the structure, which DFT may not use (24 atoms): 10 s on 4 vCPUs (Intel Xeon).", "The learned potential PET-OMat, screening and relaxations of candidate slabs, 4 runs: from 1.8 min (at most 96 atoms, 1 face) to 7.2 min (at most 96 atoms, 14 faces) on 16 vCPUs (AMD EPYC), summing to 15 min.", "r²SCAN single point, 31 runs (spin-polarised): from 39 s (24 atoms, 105 k-points) to 10 min (72 atoms, 81 k-points, cell with vacuum) on 16 vCPUs, summing to 2.3 h.", "r²SCAN single point, 4 runs (120 atoms, 45 k-points, spin-polarised, cell with vacuum): 11 to 18 min each on 32 vCPUs, summing to 54 min.", "r²SCAN relaxation in a fixed cell, 15 runs (spin-polarised, cell with vacuum): from 81 s (48 atoms, 8 k-points, 6 steps) to 10 min (72 atoms, 24 k-points, 8 steps) on 16 vCPUs, summing to 75 min.", "r²SCAN relaxation in a fixed cell, 2 runs (120 atoms, 18 k-points, spin-polarised, cell with vacuum): 11 min (7 steps) and 15 min (5 steps) on 32 vCPUs (Intel Xeon).", "HSE06 single point with band energies, 2 runs (24 atoms, 24 k-points, bands at 5 k-points, spin-polarised): 95 s to 1.8 min each on 16 vCPUs (AMD EPYC).", "PBEsol+U single point, 2 runs (24 atoms, 8 k-points, spin-polarised): 11 to 16 s each on 4 vCPUs.", "PBEsol+U search for the lowest filling of the orbitals (24 atoms, 8 k-points, spin-polarised, light settings): 64 s on 4 vCPUs (AMD EPYC).", "r²SCAN single point with band energies, 3 runs (spin-polarised): from 14 s (24 atoms, 24 k-points, bands at 1 k-point) to 25 min (144 atoms, 15 k-points, bands at 17 k-points, cell with vacuum) on 16 vCPUs, summing to 25 min.", "r²SCAN single point with band energies, 2 runs (120 atoms, 45 k-points, bands at 17 k-points, spin-polarised, cell with vacuum): 9.8 to 15 min each on 32 vCPUs.", "HSE06 single point, 5 runs (spin-polarised, cell with vacuum): from 8.6 min (48 atoms, 8 k-points) to 20 min (72 atoms, 8 k-points) on 16 vCPUs (AMD EPYC), summing to 73 min.", "Together these used 144 vCPU-hours.", "These runs were for 6 cuts of its faces together."]}}